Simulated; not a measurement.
{"material": "amorphous Ta₇₈Nb₁₂Hf₁₀ oxide", "family": "optical oxide films and glasses", "design": {"base": "Ta", "second": "Hf", "second_percent": 10, "third": "Nb", "third_percent": 12, "fourth": null, "fourth_percent": 0}, "nominal_atomic_percent": {"Hf": 2.9, "Nb": 3.48, "O": 71.01, "Ta": 22.61}, "method": "One cell of this glass, which learned potentials quenched from the melt and DFT then relaxed. One cell's values scatter about the glass's. Springs kept the hot anions from pairing. So fast a quench leaves more disorder than a real glass has, and the composition may really crystallise or unmix. VASP then calculated the cells in r²SCAN+rVV10 at one k-point, without spin. A cell counts as relaxed if no force is over 0.15 eV/Å. A learned potential proposes how the ions follow a strain or a field, and directions in which it slides are pinned. That can leave one cell's modulus a fifth too high. The moduli are Voigt's averages, an upper bound. Neighbours are counted within 1.32 times the cation's usual distance to its three nearest anions, and their means are over the cations. The mean bond length averages each kind of bond's median. The formation energy is from the elements' crystals and molecules, whose runs had their own cutoff and k-meshes, with no correction. The electrons' responses are plain r²SCAN's. The spectrum is of independent electrons on a finer mesh, with the empty bands raised by HSE06's shift. Tauc's line is fitted where α is 30,000 to 200,000 per cm, and no gap is given where it ends well below the cells' lowest transitions. The index is at 633 nm, from ε∞ in a finite field, with that spectrum's dispersion.", "check_against_measurements": {"summary": "Against measurements on dense films and bulk glasses of oxides and oxynitrides, this method's mean error, and its root-mean-square error in a change, were: density 1% low and 5% (45 cases); Young's modulus 18% low and 21% (29 cases); index 1% high and 3% (34 cases); dielectric constant κ 3% low and 37% (76 cases); Tauc gap 13% low and 23% (31 cases, and 1 with no value). Over amorphous materials of all sorts, they were 1% high and 2% for 50 bond lengths, and 1% high and 13% for 53 coordination numbers. No formation energy or thermal conductivity was compared.", "properties": {"density": {"bar": "met", "least_change_taken_as_resolved": "12%"}, "Young's modulus": {"bar": "missed, with an error in a change of 21% (23% among films), against a bar of 11% and 64% for predicting no change", "least_change_taken_as_resolved": "26%"}, "refractive index": {"bar": "missed, with an error in a change of 4.1% among films, against a bar of 3.5% and 19% for predicting no change", "least_change_taken_as_resolved": "7%"}, "dielectric constant κ": {"bar": "missed, with an error in a change of 37% (45% among films), against a bar of 15% and 90% for predicting no change", "least_change_taken_as_resolved": "57%"}, "Tauc gap": {"bar": "missed, with an error in a change of 23%, against a bar of 9% and 39% for predicting no change", "least_change_taken_as_resolved": "26%"}, "mean bond length": {"bar": "missed, with an error in a change of 2.7% among films, against a bar of 2% and 22% for predicting no change", "least_change_taken_as_resolved": "4%"}, "mean coordination number": {"bar": "missed, with an error in a change of 13% (15% among films), against a bar of 10% and 69% for predicting no change", "least_change_taken_as_resolved": "17%"}}}, "atoms_in_the_cell": {"Hf": 2, "Nb": 4, "O": 69, "Ta": 22}, "density_g_per_cm3": 7.213, "youngs_modulus_gpa": 94.422, "mean_coordination": 5.571, "mean_bond_length_angstrom": 1.967, "formation_energy_ev_per_atom": -3.044, "bulk_modulus_gpa": 78.498, "shear_modulus_gpa": 36.33, "failures": [], "structure_from_the_learned_potential": {"cubic_cell_side_angstrom": 11.115, "positions_angstrom": {"Hf": [[6.723, 0.282, 5.903], [0.095, 2.137, 3.716]], "Nb": [[5.707, 10.702, 9.39], [8.44, 9.146, 7.689], [9.028, 1.884, 7.693], [3.543, 3.847, 7.812]], "O": [[6.113, 0.613, 3.713], [8.338, 1.953, 9.359], [0.259, 4.169, 3.517], [8.794, 4.843, 9.717], [8.172, 7.294, 8.278], [9.92, 6.182, 1.927], [10.701, 0.928, 7.819], [9.831, 2.808, 5.119], [10.541, 6.374, 7.333], [4.129, 2.275, 8.841], [10.198, 2.816, 0.15], [4.393, 8.202, 7.214], [11.065, 10.716, 10.455], [10.339, 9.198, 7.768], [9.7, 3.599, 7.666], [7.845, 4.923, 6.577], [3.684, 5.538, 0.823], [1.93, 6.385, 2.549], [7.436, 2.67, 3.675], [0.153, 9.489, 4.996], [7.493, 2.198, 6.356], [8.422, 5.186, 3.946], [2.178, 9.665, 0.633], [2.537, 6.419, 8.552], [5.935, 5.909, 2.666], [1.333, 1.6, 5.176], [7.458, 7.323, 0.812], [9.559, 1.238, 2.967], [3.993, 9.895, 9.384], [5.865, 0.371, 7.78], [3.866, 4.536, 9.689], [8.007, 4.495, 1.243], [6.848, 9.361, 6.529], [3.01, 2.652, 0.341], [6.565, 7.002, 5.379], [4.148, 7.923, 1.859], [3.566, 4.24, 3.198], [5.513, 0.982, 10.541], [5.099, 2.637, 1.479], [7.863, 10.309, 1.584], [1.38, 1.668, 9.775], [8.278, 7.808, 3.21], [0.073, 6.881, 4.716], [1.839, 3.862, 7.677], [9.623, 8.622, 10.891], [1.704, 8.216, 6.887], [5.867, 9.292, 10.988], [1.209, 4.561, 10.766], [1.465, 9.308, 9.219], [9.028, 8.246, 5.906], [3.595, 7.673, 10.317], [7.611, 9.841, 9.426], [8.448, 11.105, 7.122], [4.519, 11.017, 5.548], [3.864, 2.586, 6.265], [5.723, 9.074, 3.95], [8.014, 10.493, 4.463], [1.084, 7.181, 10.817], [2.282, 0.217, 7.442], [1.356, 2.526, 1.993], [0.767, 0.279, 2.942], [7.728, 1.856, 0.983], [0.172, 8.739, 1.957], [3.805, 6.752, 4.48], [6.432, 3.631, 10.304], [3.475, 1.272, 3.641], [4.462, 10.659, 1.678], [4.622, 5.229, 6.841], [2.84, 9.646, 3.828]], "Ta": [[0.404, 8.918, 0.033], [2.908, 8.276, 8.44], [8.27, 3.362, 10.892], [11.045, 7.976, 6.315], [2.974, 1.055, 5.881], [0.862, 0.119, 8.855], [4.055, 6.105, 2.623], [3.985, 9.161, 0.512], [7.824, 9.035, 0.238], [0.235, 5.945, 3.104], [2.571, 5.924, 10.455], [3.461, 2.629, 2.322], [4.865, 6.839, 5.984], [0.936, 2.804, 0.113], [7.794, 0.983, 2.602], [8.968, 5.52, 7.946], [4.599, 10.509, 3.552], [1.013, 9.696, 3.379], [7.556, 8.654, 4.658], [7.936, 6.065, 2.29], [4.77, 2.819, 10.545], [8.216, 3.647, 5.044]]}}, "structure_relaxed_by_dft": {"cubic_cell_side_angstrom": 11.02, "positions_angstrom": {"Hf": [[6.578, 0.488, 5.716], [0.171, 1.9, 3.682]], "Nb": [[5.604, 10.695, 9.284], [8.393, 9.386, 7.608], [9.152, 2.076, 7.35], [3.36, 3.671, 7.767]], "O": [[6.077, 0.824, 3.549], [8.482, 2.345, 9.003], [0.382, 3.959, 3.751], [8.775, 4.968, 9.6], [8.042, 7.703, 8.301], [9.959, 5.998, 2.248], [10.748, 1.262, 7.771], [9.751, 2.395, 5.197], [10.236, 6.647, 7.496], [4.067, 2.177, 8.833], [10.129, 2.701, 0.086], [4.59, 7.877, 7.417], [10.815, 10.498, 10.366], [10.393, 9.573, 7.667], [8.968, 4.122, 6.888], [6.769, 5.665, 7.331], [3.347, 5.436, 1.05], [1.949, 6.709, 2.975], [7.742, 2.674, 3.384], [0.382, 9.008, 4.636], [7.092, 2.466, 6.041], [8.178, 5.236, 4.161], [2.076, 9.271, 0.946], [2.385, 6.323, 8.511], [5.934, 5.791, 2.65], [1.256, 1.198, 5.174], [7.418, 7.228, 0.86], [9.629, 1.114, 2.721], [3.889, 9.808, 9.404], [5.75, 0.428, 7.655], [3.853, 4.483, 9.632], [8.12, 4.527, 1.227], [6.891, 9.523, 6.407], [3.018, 2.512, 0.363], [6.706, 7.2, 5.254], [4.283, 7.804, 1.826], [3.488, 4.285, 3.354], [5.555, 1.018, 10.491], [5.087, 2.828, 1.494], [7.847, 10.156, 1.45], [1.428, 1.301, 9.763], [8.378, 7.788, 3.158], [10.951, 6.458, 5.054], [1.64, 3.66, 7.719], [9.453, 8.331, 10.503], [1.745, 8.216, 6.835], [5.833, 9.09, 10.724], [1.205, 4.275, 10.494], [1.432, 9.058, 9.299], [9.085, 8.511, 5.866], [3.539, 7.484, 10.26], [7.584, 10.079, 9.326], [8.361, 0.407, 6.961], [4.579, 10.861, 5.394], [3.64, 2.331, 6.288], [5.894, 9.177, 3.625], [8.004, 10.656, 4.334], [0.972, 6.909, 10.863], [2.245, 10.933, 7.437], [1.346, 2.496, 2.004], [0.891, 0.105, 2.829], [7.719, 1.802, 0.831], [10.836, 8.67, 1.834], [4.248, 6.673, 4.664], [6.448, 3.648, 10.196], [3.47, 1.288, 3.534], [4.407, 10.592, 1.456], [4.262, 4.973, 6.672], [2.992, 9.561, 3.741]], "Ta": [[0.237, 8.667, 0.0], [2.901, 8.104, 8.366], [8.257, 3.327, 10.799], [10.964, 7.958, 6.25], [2.907, 0.739, 5.873], [0.69, 10.884, 8.729], [4.064, 6.133, 2.868], [3.929, 8.977, 0.45], [7.731, 8.897, 0.107], [0.357, 5.767, 3.388], [2.464, 5.746, 10.452], [3.425, 2.729, 2.33], [5.302, 6.513, 6.331], [0.968, 2.554, 0.075], [7.828, 0.887, 2.491], [8.589, 5.752, 7.966], [4.612, 10.508, 3.331], [1.214, 9.383, 2.998], [7.582, 8.722, 4.517], [7.876, 6.033, 2.358], [4.764, 2.858, 10.475], [8.235, 3.526, 4.921]]}}, "run_times": ["melt and quench on the learned potential PET-MAD-S 1.6 (with VASP's single points, to correct its pressure), 6 runs (97 to 100 atoms): 7,383 to 8,050 s each on 4 vCPUs (AMD EPYC).", "r²SCAN+rVV10 relaxation in VASP, 6 runs (97 to 100 atoms): 326 to 2,452 s each on 16 vCPUs (AMD EPYC, Intel Xeon).", "r²SCAN response to a field in VASP, 4 runs (100 atoms): 2,120 to 3,457 s each on 16 vCPUs (AMD EPYC, Intel Xeon).", "r²SCAN+rVV10 force constants in VASP, 4 runs (100 atoms): 543 to 998 s each on 16 vCPUs (AMD EPYC, Intel Xeon).", "r²SCAN+rVV10 elastic constants in VASP, 6 runs (97 to 100 atoms): 837 to 2,438 s each on 16 vCPUs (AMD EPYC, Intel Xeon).", "HSE06 levels in VASP, 4 runs (100 atoms): 285 to 459 s each on 16 vCPUs (AMD EPYC, Intel Xeon).", "r²SCAN optical spectrum in VASP, 4 runs (100 atoms): 894 to 1,179 s each on 16 vCPUs (AMD EPYC).", "r²SCAN response to a field in VASP (again, by damped steps, as the Born charges had missed their sum rule) (100 atoms): 4,598 s on 16 vCPUs (AMD EPYC)."]}